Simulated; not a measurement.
{"title": "Diffusion of Na through Ni₂Al₃, by Ni vacancies", "series": ["Guests in Ni₂Al₃, on the Ni site", "Na in intermetallic compounds, on a host atom's site"], "method": "Plane-wave PAW DFT in our DFT code, in a neutral periodic cell of the ideal crystal, of fixed size, at 0 K, with no zero-point energy or spin–orbit coupling. The learned potential PET-MAD-S 1.6 proposed starting structures, and gives none of the values. r²SCAN relaxed them with quicker settings: a 2×2×2 k-mesh, a smearing of 0.2 eV, coarser grids, larger cores for a host's late metals, and plane waves that fade out around 390 eV. r²SCAN's energies are single points at those structures, on a 6×6×6 mesh (interpolated from a coarser one) with that cutoff at 510 eV and a search for lower electronic and magnetic states, and are extrapolated from a smearing of 0.1 eV to none. PBEsol, RPBE and optB86b-vdW gave single points on the coarse mesh, with spin only where r²SCAN has moments and with those structures stretched to each one's own lattice, and take r²SCAN's correction for the mesh.", "search": "The potential found 47 forms and tried 176 paths between them. r²SCAN then made 24 relaxations, screened the saddles that could matter by single points, and made 11 climbing-image elastic bands, from bent starts. No saddle's vibrations were calculated. The search allows one vacancy, within 5.8 Å of the guest, and at most one host atom on a wrong site, so it leaves out clusters of vacancies. This is diffusion through the perfect lattice, while in a real film grain boundaries are often much faster.", "definitions": "The migration barrier is the highest saddle of the lowest path found on which the guest can travel without end, over the defect's lowest form. The pair has to travel as a whole, so the vacancy must also get round the guest, or leave it and come back. A binding energy is positive where the two attract. The activation energies are the highest saddle over the lone guest on its site, with and without the cost of making the vacancy, and hold at low temperature while few guests are paired. But where a vacancy costs less than the binding energy, most guests on these sites are paired in equilibrium, so the one with equilibrium vacancies counts from the pair, and equals the migration barrier. Clusters aren't allowed for. A guest that prefers another sort of site has to pay that difference too. A removed host atom goes to a reservoir at either of two limits. Each is where the host meets that pure element (face-centred cubic Ni; face-centred cubic Al) or, if that comes first, where the other element's vacancies cost nothing. Each method has its own limits, which are named as in r²SCAN. These are outer bounds, which ignore antisites, the host's other compounds and any that the guest would form. A relaxation volume is by how much the defect would swell the crystal at a fixed shape (which the bulk modulus also assumes), and directions are on the conventional cell's three axes.", "known_errors": "Against measurements, the main method's activation energies with equilibrium vacancies, taken at a pure element's chemical potential or midway between the two and not at these records' narrower limits, were 51% off on average (2.25 eV, and at worst 101% too high, for Mo in MoSi₂) for 10 cases in TiC, ZrC, NbC, NiAl, MoSi₂, TiSi₂, CoSi₂ and TiN, and 9 were too high. That misses our mark for the values. The other functionals erred alike. The cell's size and the search's limits explain a part. The rest, which wasn't tested, is probably that real samples are off stoichiometry, and diffuse by clusters of defects or along boundaries. So diffusion in a real film may be many decades faster. The barrier wasn't checked apart from the other terms. In tests, a final mesh 1.6 times as dense moved 9 barriers by 0.01 eV on average (0.4% of their size, and 0.03 eV at most), and 21 vacancies' formation energies by 0.03 eV on average (1.4% of their size, and 0.13 eV at most). Cells of twice the size moved 14 barriers by 0.09 eV on average (3.0% of their size, and 0.39 eV at most), and 12 vacancies' formation energies by 0.07 eV on average (2.3% of their size, and 0.29 eV at most). VASP in our DFT code's place moved 7 barriers by 0.01 eV on average (0.3% of their size, and 0.02 eV at most), and 4 vacancies' formation energies by 0.01 eV on average (0.3% of their size, and 0.02 eV at most). The search can miss a lower path or form. Of 53 routes that a test searched again, twice as hard and with other potentials, 4 ended with a saddle or a resting form over 0.1 eV lower, and 2 with one that much higher, by up to 23% of the barrier. Binding energies are less sure in proportion. The denser mesh moved 7 of them by 0.03 eV on average (9% of their size, and 0.06 eV at most), and the larger cells moved 10 by 0.04 eV (10%, and 0.14 eV at most).", "doubts": ["Some of these results are doubtful; see the notes after them."], "host": {"name": "Ni₂Al₃", "structure": "Ni₂Al₃ type", "space_group": "P-3m1 (164)", "r²SCAN lattice constants, Å": [4.005, 4.005, 4.869], "r²SCAN bulk modulus, GPa": 145, "supercell": "90 sites, at least 11.96 Å from their images", "formation energy, eV per atom": {"r²SCAN": -0.64, "PBEsol": -0.62, "RPBE": -0.6, "optB86b-vdW": -0.62}, "r²SCAN mean Bader charges, e": {"Ni": -2.75, "Al": 1.83}, "r²SCAN chemical potentials, in eV from the pure elements'": {"Ni-rich": {"Ni": 0.0, "Al": -1.06}, "Al-rich": {"Ni": -1.6, "Al": 0.0}}}, "values": {"migration barrier, eV": {"r²SCAN": 2.71, "PBEsol": 2.46, "RPBE": 2.29, "optB86b-vdW": 2.38}, "vacancy's formation energy, eV": {"against pure Ni": {"r²SCAN": 2.1, "PBEsol": 2.05, "RPBE": 1.93, "optB86b-vdW": 1.96}, "Ni-rich": {"r²SCAN": 2.1, "PBEsol": 2.05, "RPBE": 1.93, "optB86b-vdW": 1.96}, "Al-rich": {"r²SCAN": 0.5, "PBEsol": 0.5, "RPBE": 0.44, "optB86b-vdW": 0.42}}, "activation energy with equilibrium vacancies, eV": {"Ni-rich": {"r²SCAN": 3.48, "PBEsol": 3.41, "RPBE": 3.02, "optB86b-vdW": 3.29}, "Al-rich": {"r²SCAN": 2.71, "PBEsol": 2.46, "RPBE": 2.29, "optB86b-vdW": 2.38}}, "binding energy of the lowest pair, eV": {"r²SCAN": 1.33, "PBEsol": 1.09, "RPBE": 1.2, "optB86b-vdW": 1.05}, "activation energy at a fixed concentration of vacancies, eV": {"r²SCAN": 1.38, "PBEsol": 1.37, "RPBE": 1.09, "optB86b-vdW": 1.33}, "r²SCAN binding energy of a pair 4.15 Å apart, partly with the quicker settings, eV": 0.13, "the path's highest hop that moves the guest": {"in which": "an atom of Al moves 2.17 Å and the guest moves 1.76 Å", "its top over the lowest pair, eV": {"r²SCAN": 2.0, "PBEsol": 1.72, "RPBE": 1.7, "optB86b-vdW": 1.67}}, "directions": "That barrier is for travel within the (0 0 1) plane or any equivalent. A vacancy that goes further than 5.8 Å from the guest wasn't tried, and might open more directions at that barrier.", "migration barrier in all three dimensions (an upper bound), eV": {"r²SCAN": 3.53, "PBEsol": 3.28, "RPBE": 3.08, "optB86b-vdW": 3.15}, "agreement": "r²SCAN, PBEsol, RPBE and optB86b-vdW put the migration barrier from 2.29 to 2.71 eV, a spread of 15% of r²SCAN's value."}, "rates": {"about": "Each is log₁₀ of a rate in s⁻¹, as ν exp(−E/kT) with that functional's energy. ν is 4.6 THz, the frequency in a sine-shaped well of the limiting hop's r²SCAN height, length and mass. That leaves out the entropy and the number of equivalent hops, which can add two or more decades, and an error of 0.1 eV is 0.75 decades at 400 °C.", "one pair's passages over the highest saddle": {"100 °C": {"r²SCAN": -23.9, "PBEsol": -20.5, "RPBE": -18.3, "optB86b-vdW": -19.5}, "400 °C": {"r²SCAN": -7.6, "PBEsol": -5.7, "RPBE": -4.5, "optB86b-vdW": -5.2}, "800 °C": {"r²SCAN": -0.0, "PBEsol": 1.1, "RPBE": 1.9, "optB86b-vdW": 1.5}}}, "the lowest form, in r²SCAN": {"form": "The guest lies off the sites, 0.79 Å from the nearest. Empty or shared sites: Al (0.8 Å from the guest), Ni (1.7 Å from the guest). An atom of Al (2.9 Å from the guest) stands on a site of Ni.", "guest's nearest atoms' distances, Å": {"Al": [2.77, 2.77, 2.77, 2.9, 3.34, 3.34, 3.34, 3.36, 3.36, 3.36], "Ni": [2.95, 2.95, 2.95]}, "guest's moment, μB": 0.0, "relaxation volume, Å³": 11.9, "atoms around the guest (x y z from it, Å)": "Al 0.00 2.70 -0.61; Al -2.34 -1.35 -0.61; Al 2.34 -1.35 -0.61; Al 0.00 0.00 2.90; Ni 0.00 2.32 1.81; Ni -2.01 -1.16 1.81; Ni 2.01 -1.16 1.81; Al -1.99 1.15 -2.42; Al 1.99 1.15 -2.42; Al 0.00 -2.30 -2.42; Al -2.12 1.22 2.31; Al 0.00 -2.45 2.31; Al 2.12 1.22 2.31"}, "the highest saddle, in r²SCAN": {"on a hop in which": "an atom of Ni moves 3.01 Å", "guest's nearest atoms' distances, Å": {"Al": [2.62, 2.84, 2.88, 2.93, 3.19, 3.22, 3.34], "Ni": [2.63, 2.81, 3.28]}, "guest's moment, μB": 0.0, "relaxation volume, Å³": 12.8, "atoms around the guest (x y z from it, Å)": "Al -2.25 -1.25 -0.52; Ni 1.56 1.71 1.25; Ni -1.84 -1.00 1.88; Al 0.29 2.78 -0.53; Al 2.59 -1.12 -0.63; Al 2.14 -0.68 1.87; Al 0.24 -2.13 -2.37; Al -1.75 1.33 -2.35; Ni 0.28 0.15 3.26; Al -1.69 1.34 2.55; Al 2.20 1.32 -2.25; Al 0.13 -2.17 2.68"}, "path": {"about": "Energies here are r²SCAN's with the quicker settings, over form A, which is the lowest with the final ones. These hops can be repeated without end, and each round advances the guest by 2.0 Å along [1 0 0] on average.", "forms": {"A": {"energy, eV": 0.0, "form": "The guest lies off the sites, 0.79 Å from the nearest. Empty or shared sites: Al (0.8 Å from the guest), Ni (1.7 Å from the guest). An atom of Al (2.9 Å from the guest) stands on a site of Ni."}, "B": {"energy, eV": 0.36, "form": "The guest is on a site of Al, 0.62 Å from its centre. Empty or shared site: Ni (1.8 Å from the guest). An atom of Al (2.9 Å from the guest) stands on a site of Ni."}, "C": {"energy, eV": 1.26, "form": "The guest is on a site of Al, 0.56 Å from its centre. Empty or shared sites: Ni (2.0 Å from the guest), Ni (2.7 Å from the guest). An atom of Al (2.9 Å from the guest) stands on a site of Ni. An atom of Ni (2.7 Å from the guest) lies off the sites, 2.41 Å from an atom of Al."}, "D": {"energy, eV": 1.8, "form": "The guest is on a site of Ni, 0.28 Å from its centre. Empty or shared sites: Ni (4.0 Å from the guest), Ni (4.0 Å from the guest). An atom of Ni (2.9 Å from the guest) lies off the sites, 2.41 Å from an atom of Al."}, "E": {"energy, eV": 1.19, "form": "The guest is on a site of Ni, 0.27 Å from its centre. Empty site: Ni (4.1 Å from the guest)."}, "F": {"energy, eV": 1.08, "form": "The guest lies off the sites, 2.4 Å from the nearest. Empty sites: Ni (2.9 Å from the guest), Ni (2.9 Å from the guest)."}}, "hops": [{"from": "B", "to": "C", "in which": "an atom of Ni moves 3.01 Å", "top, eV": 2.73}, {"from": "C", "to": "D", "in which": "an atom of Al moves 2.17 Å and the guest moves 1.76 Å", "top, eV": 2.03}, {"from": "D", "to": "C", "in which": "an atom of Al moves 2.17 Å and the guest moves 1.76 Å", "top, eV": 2.03}, {"from": "C", "to": "B", "in which": "an atom of Ni moves 3.01 Å", "top, eV": 2.73}, {"from": "B", "to": "E", "in which": "an atom of Al moves 2.18 Å and the guest moves 1.61 Å", "top, eV": 1.42}, {"from": "E", "to": "F", "in which": "the guest moves 2.81 Å", "top, eV": 1.7}, {"from": "F", "to": "E", "in which": "the guest moves 2.81 Å", "top, eV": 1.7}, {"from": "E", "to": "B", "in which": "an atom of Al moves 2.18 Å and the guest moves 1.61 Å", "top, eV": 1.42}]}, "notes_on_the_results": {"doubts": ["A host atom's hop limits the path, and atoms can take wrong sites well under its top. Cycles with two host atoms on wrong sites weren't tried, so the barrier is an upper bound.", "The host's atoms are arranged otherwise in the lowest pair than round the lone vacancy. The other methods take r²SCAN's choice for each, which may itself make their binding energies differ."]}, "run_times": ["r²SCAN relaxation of the perfect supercell, in our DFT code (90 atoms): 26 s on 16 vCPUs (AMD EPYC).", "r²SCAN single points at the full cutoff, on the fine mesh with a search for lower electronic states, and on the coarse mesh, in our DFT code, 7 runs (89 to 90 atoms): 24 to 36 s each on one H100.", "single points in PBEsol, RPBE, optB86b-vdW, in our DFT code, 4 runs (89 to 90 atoms): 9 to 24 s each on one H100.", "relaxations of a reference crystal or molecule in each functional, in our DFT code, 8 runs (1 to 5 atoms): 6 to 34 s each on 8 vCPUs (AMD EPYC, Intel Xeon).", "a search for forms and paths with the learned potential PET-MAD-S 1.6, which only proposes structures (89 atoms): 2,401 s on 8 vCPUs (AMD EPYC).", "a stretch of the search for the lowest path, which is many r²SCAN relaxations and elastic bands, in our DFT code (89 atoms): 140 s on one H100.", "a search for single sites' forms with the learned potential PET-MAD-S 1.6, which only proposes structures, 2 runs (89 to 90 atoms): 92 to 301 s each on 4 vCPUs (AMD EPYC).", "r²SCAN relaxations of one site, in our DFT code, 2 runs (89 to 90 atoms): 26 to 50 s each on 8 vCPUs (AMD EPYC, AMD EPYC 9755)."]}